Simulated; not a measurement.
{"step": "CH3CHCHC* → CH3CCHC* + H*", "face": "CoSi(100)", "about": "Part of a network of reactions for the thermal atomic layer deposition of CoSi on itself. The slab was cut from the crystal at rev-vdW-DF2's lattice (a = 4.419 Å), and is 7.5 Å thick, with its lowest 50% of atoms held and Co and Si outermost. In rev-vdW-DF2 it had the lowest surface energy, by only 1 to 3%, of 29 endings of 6 low-index faces that aren't polar, each in its smallest cell, at chemical potentials midway between those of the film's equilibria with its two neighbouring solids. In rev-vdW-DF2's tests of this slab with Cl, CO and an adatom, a finer k-mesh than the energies' moved an energy of adsorption by up to 0.008 eV (0.5%), a wider cell (where the site was the same) by 0.005 eV (0.3%), and more held layers by 0.01 eV (0.7%), where the percentages are of those energies' mean size. The clean slab has no moment in rev-vdW-DF2, but r²SCAN+rVV10 has a magnetic state that is 20 meV an atom lower, which isn't used.", "method": "Plane-wave PAW DFT in our DFT code. rev-vdW-DF2 made the structures and vibrations, from starts that learned potentials proposed, and r²SCAN+rVV10, optB88-vdW and RPBE are single points on those structures. optB88-vdW is close kin to rev-vdW-DF2, so their agreement shows little, and RPBE has no dispersion, so it binds large fragments too weakly. A star marks what is adsorbed. Each fragment is alone in its cell on a clean face, where a film that grows is crowded and rough. Energies are electronic, with no zero-point energy unless they say so. The slab is Co48Si48, with its lowest 48 atoms held, in a cell of 1.17 nm² by 25 Å, with a dipole correction. Its k-mesh is 2×2 shifted for structures and 3×3 for energies, which are extrapolated from a Gaussian smearing of 0.2 eV. Each energy had a search for lower electronic states. rev-vdW-DF2's also tested for a magnet, and the other methods have spin only where it found one. Wavenumbers are with the slab held still, so by the reduced mass the stretch of a bond to one of its atoms is too low, by up to about half where that atom is much the lighter. Reactants and products are each at their lowest found, and apart, from runs that aren't among those timed here. Atoms count as bonded within 1.22 times the sum of their covalent radii plus 0.1 Å, and hollows of different stacking aren't told apart.", "search": "The learned potential PET-MAD began 18 scans and 40 guesses with the bonds half made, and refined the lowest, which it also tried at 24 other places. Another learned potential climbed from 32 copies of the lowest tops. DFT tried 2 of the lowest paths, and a lower one may exist. Moves between sites and conformers are taken to be faster than the step. One calculator jumped between all these structures, which is the likely cause of any warning on its trajectory's energy.", "known_errors": ["Against 15 barriers of small molecules on Ru, Rh, Ir and NiAl, derived from measurements (three are those of functionals that match molecular beams, one of them RPBE), the mean absolute error was 0.41 eV (46% of the mean size) in rev-vdW-DF2, 0.50 (55%) in r²SCAN+rVV10, 0.35 (39%) in optB88-vdW and 0.16 (18%) in RPBE. On average rev-vdW-DF2 put the 7 from the gas 0.56 eV (77%) too low, the 5 splittings on the surface 0.29 eV (31%) too low and the 3 recombinations 0.28 eV (22%) too high. In rev-vdW-DF2, 29 differences between them of over 0.2 eV (0.87 on average) were 58% off, and 86% had the right sign. So rev-vdW-DF2 missed our pass mark (0.2 eV and 25%, with differences under 50% off and 85% right in sign). RPBE met it. Trends between faces are barely tested. No measured case had a halogen, a precursor or a large ligand, or was on Mo or a silicide.", "A random 162 steps were searched again on PET-MAD alone, about three times as hard and from another seed. In rev-vdW-DF2 its top was over 0.1 eV lower (about 14% of a typical barrier) in 24, and that much higher in 11. Only 10 of the lower ones were converged saddles that lead to the products, and those were at most 0.5 eV lower.", "As a test of the program alone, VASP made r²SCAN+rVV10 single points on the same structures for 1099 steps of smaller fragments without spin. Its barriers differed from our DFT code's by a mean 0.004 eV (0.6% of their mean size), and by at most 0.03."], "outcome": "The top is a saddle that was converged on DFT's forces, with a negative curvature along its mode. DFT relaxations from its two sides gave the structures before and after it. Those could stop at 0.05 eV/Å, so either may be a shelf and no true minimum.", "top_above_the_reactants_eV": {"rev-vdW-DF2": 0.78, "r²SCAN+rVV10": 0.73, "optB88-vdW": 0.81, "RPBE": 0.85, "range": "0.12 eV, 15% of their mean size (0.08 eV without RPBE)"}, "reaction_energy_eV": {"rev-vdW-DF2": 0.21, "r²SCAN+rVV10": 0.16, "optB88-vdW": 0.29, "RPBE": 0.25, "range": "0.13 eV, 57% of their mean size (0.13 eV without RPBE)", "signs": "agree"}, "rates": {"about": "By transition-state theory, at kT/h over the highest in free energy of the top and the two sides, with no tunnelling, diffusion or count of equivalent paths. Where two fragments meet, a constant is per site, and is to be multiplied by both coverages. The adsorbate's atoms vibrate harmonically on a rigid slab, with imaginary modes and those under 50 cm⁻¹ raised to that, which understates the entropy of what is loosely bound.", "°C": [200, 300, 400], "forward": {"rev-vdW-DF2_zero_point_change_to_the_top_eV": -0.17, "rev-vdW-DF2_prefactor_over_the_top_at_300_°C_per_s": "9.1e+12", "log10_rate_constant_per_s": {"rev-vdW-DF2": [6.4, 7.6, 8.5], "r²SCAN+rVV10": [6.9, 8.0, 8.8], "optB88-vdW": [6.1, 7.3, 8.2], "RPBE": [5.7, 7.0, 7.9], "range": [1.2, 1.0, 0.9], "range_without_RPBE": [0.8, 0.7, 0.6]}}, "backward": {"rev-vdW-DF2_zero_point_change_to_the_top_eV": -0.02, "rev-vdW-DF2_prefactor_over_the_top_at_300_°C_per_s": "1.4e+13", "log10_rate_constant_per_s": {"rev-vdW-DF2": [7.3, 8.3, 9.1], "r²SCAN+rVV10": [7.2, 8.3, 9.1], "optB88-vdW": [7.8, 8.8, 9.5], "RPBE": [7.0, 8.1, 8.9], "range": [0.8, 0.7, 0.6], "range_without_RPBE": [0.6, 0.5, 0.4]}}}, "in_rev-vdW-DF2": {"apart": {"CH3CHCHC*": "C to 2 Co and 2 Si; C to 1 Co (×2)", "CH3CCHC*": "C to 2 Co and 2 Si; C to 1 Co; C to 1 Co and 1 Si", "H*": "H to 1 Co and 1 Si"}, "along_the_path": {"before": {"eV_against_the_top_on_the_structures_mesh": -0.37, "parting_C4–H5_Å": 1.14, "bonded": "C to 2 Co and 2 Si; H to 1 Co"}, "top": {"eV_against_the_top_on_the_structures_mesh": 0.0, "parting_C4–H5_Å": 1.75, "bonded": "C to 2 Co and 2 Si; C to 1 Co; H to 1 Co"}, "after": {"eV_against_the_top_on_the_structures_mesh": -0.01, "parting_C4–H5_Å": 2.02, "bonded": "C to 2 Co and 2 Si; C to 1 Co; H to 1 Co and 1 Si"}}, "at_the_top": {"bonds_to_the_slab_Å": {"C1–Si(s)": [1.82, 1.92], "C1–Co(s)": [2.17, 2.23], "C4–Co(s)": [1.97], "H5–Co(s)": [1.52]}, "own_bonds_Å": {"C1–C2": 1.46, "C2–H3": 1.1, "C2–C4": 1.37, "C4–C6": 1.5, "C6–H7": 1.1, "C6–H8": 1.1, "C6–H9": 1.1}, "bader_charge_e": -1.85, "bader_charges_e": {"C1": -1.54, "C2": -0.02, "H3": 0.02, "C4": -0.19, "H5": -0.18, "C6": 0.03, "H7": 0.0, "H8": 0.01, "H9": 0.01}, "work_function_eV": {"clean": 4.79, "with_it": 4.51}, "d_band_centre_of_the_bonded_atoms_when_clean_eV": -1.15, "largest_move_of_a_slab_atom_Å": 0.33, "wavenumbers_cm-1": "439i 78 159 185 218 298 354 415 452 523 565 735 779 951 998 1062 1142 1232 1349 1407 1415 1471 1761 2905 2957 2983 2987", "structure_Å": "C1 0.00 0.00 0.62; C2 -0.07 -0.76 1.86; H3 0.23 -0.27 2.80; C4 -0.39 -2.09 1.84; H5 -2.00 -2.40 1.23; C6 -0.29 -2.96 3.06; H7 -0.03 -2.37 3.96; H8 -1.23 -3.50 3.26; H9 0.49 -3.72 2.91; Co(s) -1.67 -0.21 -0.85; Si(s) 0.44 -1.19 -0.82; Si(s) -0.11 1.75 0.12; Co(s) 2.02 0.40 -0.05; Co(s) -1.03 -2.76 0.11"}}, "run_times": ["a search for a fragment's poses with the learned potential PET-MAD (105 atoms): 775 s on 16 vCPUs (AMD EPYC).", "a search for a step's saddles with the learned potential PET-MAD (105 atoms): 1,707 s on 16 vCPUs (AMD EPYC).", "rev-vdW-DF2 search for a saddle and its ends in our DFT code, with the learned potential PET-MAD choosing the steps (105 atoms): 677 s on 16 vCPUs (AMD EPYC).", "rev-vdW-DF2 relaxation of a slab in our DFT code (96 atoms): 26 s on 16 vCPUs (AMD EPYC).", "rev-vdW-DF2 single point on a slab in our DFT code, with a search for lower electronic states, 3 runs (96 to 105 atoms): 18 to 651 s each on 16 vCPUs (AMD EPYC).", "r²SCAN+rVV10 single point on a slab in our DFT code, with a search for lower electronic states, 2 runs (96 to 105 atoms): 173 to 215 s each on 16 vCPUs (AMD EPYC).", "optB88-vdW single point on a slab in our DFT code, with a search for lower electronic states, 2 runs (96 to 105 atoms): 42 to 80 s each on 16 vCPUs (AMD EPYC).", "RPBE single point on a slab in our DFT code, with a search for lower electronic states, 2 runs (96 to 105 atoms): 36 to 62 s each on 16 vCPUs (AMD EPYC).", "searches for saddles and their ends with a learned potential, and not DFT (105 atoms): 23 s on one shared H100.", "rev-vdW-DF2 force constants of an adsorbate by finite differences in our DFT code, 2 runs (105 atoms): 475 to 720 s each on 16 vCPUs (AMD EPYC)."]}